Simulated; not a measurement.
{"formula": "Hg2SbF5", "space_group": "P1", "property": "refractive index and optical absorption", "method": {"name": "r²SCAN+rVV10 by independent particles, moved to HSE06's gap, without excitons, local fields, phonons or spin–orbit coupling", "program": "dft", "known_error": "In our tests on 54 crystals with direct gaps over 1.2 eV, it missed the refractive index measured below the gap by 3% on average, while Abbe numbers were about a quarter too high, and absorption near the edge was often only half the measured."}, "notes": ["If p, d or f levels of Hg and Sb form a band edge, spin–orbit coupling mixes them, which can shrink the spread between polarisations.", "The onsets share the error of HSE06's gap. In our tests on 31 oxides and halides of Zn, Cd, Ga, In, Ge, Sn or Sb, HSE06's gap was nearly always narrower than the measured one, by 0.55 eV on average.", "Coordinates of k are in the reciprocal axes of the conventional cell.", "The remaining notes are on the crystal's structure and ground state.", "The gap of a halide in r²SCAN+rVV10 is typically 25 to 35% too narrow, by our tests."], "caution": "The crystal's structure or ground state is in some doubt; see the notes after the results.", "values": {"refractive_index_at_long_wavelengths": 2.02, "electronic_permittivity": 4.18, "refractive_index_at_589_nm": 2.15, "refractive_index_at_589_nm_by_polarisation": {"at 32° from a": 1.85, "at 45° from b": 1.89, "at 48° from b": 2.71}, "birefringence_at_long_wavelengths": 0.62, "birefringence_at_589_nm": 0.86, "abbe_number": 9.4, "onset_of_direct_absorption_at_1_per_μm_eV": 3.15, "onset_above_band_gap_eV": 0.04, "onset_of_direct_absorption_at_10_per_μm_eV": 3.45, "direct_absorption_at_589_nm_per_μm": 0, "efficiency_of_an_ideal_solar_cell_0.5_μm_thick_by_direct_absorption_percent": 3.0}, "structure": {"cell": {"a": 4.952, "b": 4.986, "c": 5.628, "alpha": 91.25, "beta": 85.29, "gamma": 80.57}, "sites": [["Hg", "1a", 0, 0, 0], ["Hg", "1a", 0.2118, 0.3076, 0.7009], ["Sb", "1a", 0.5542, 0.5471, 0.4132], ["F", "1a", 0.3721, 0.9117, 0.3441], ["F", "1a", 0.473, 0.4236, 0.0993], ["F", "1a", 0.7364, 0.6966, 0.672], ["F", "1a", 0.8673, 0.6567, 0.2213], ["F", "1a", 0.8309, 0.2113, 0.4163]], "relaxed_in": "r²SCAN+rVV10", "starting_structure": "a calculated one from the Alexandria database"}, "ground_state": {"method": "r²SCAN+rVV10", "program": "dft", "energy_above_hull_meV_per_atom": 42, "magnetic_order": "none"}, "notes_on_the_results": {"notes": ["Every transition is moved up by 0.64 eV, which makes the least direct gap 3.15 eV, as in HSE06. The band gap in HSE06 is 3.11 eV, and without phonons nothing is absorbed between the two.", "The transition across r²SCAN+rVV10's least direct gap, at the zone-boundary point k = (0.5, 0.5, 0.5), is allowed: its Kane energy 2|p|²/m is 3.14 eV, as a mean over polarisations.", "Some polarisation reaches 1 per μm at 3.15 eV, and at 3.57 eV all of them do, a spread of 0.41 eV. The first polarisation lies at 50° from b and the last at 49° from b, 89° apart.", "Up to 10 eV, the mean ε₂, smoothed by 0.1 eV, has peaks of 9.7 at 3.8 eV, 3.5 at 6.7 eV and 2.8 at 8.9 eV.", "The mean indices, the absorption, its onsets and the efficiency are from n and k averaged over the three principal polarisations, whose permittivities are the eigenvalues of the complex tensor. The electronic permittivity is the mean of those eigenvalues in the static limit, and so needn't be the mean index squared.", "Sunlight (AM1.5G) offers 1.3 mA/cm² above the band gap of 3.11 eV, of which a film 500 nm thick on a mirror, with no reflection at its front, absorbs 1.2. With only the radiative loss of a perfect absorber with that gap, a film's efficiency would be 3.0%.", "The remaining notes are on the crystal's structure and ground state.", "The crystal's relaxation moved far from the starting structure."]}, "run_times": {"this_property": ["HSE06 single point with band energies (8 atoms, 72 k-points, bands at 3 k-points): 12 s on 16 vCPUs (AMD EPYC).", "r²SCAN+rVV10 single point with independent-particle optics (8 atoms, 140 k-points, 74 bands, k·p interpolation between the k-points): 1.8 min on 4 vCPUs (Intel Xeon).", "r²SCAN+rVV10 single point with independent-particle optics (8 atoms, 140 k-points, 1 k-point for the optics, 15 empty bands): 33 s on 4 vCPUs (Intel Xeon).", "Together these used 12 vCPU-minutes."]}}